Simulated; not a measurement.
{"formula": "LaZnGa6", "space_group": "P4/mmm", "property": "phonon-limited electrical resistivity", "method": {"name": "Harmonic phonons and their coupling to the electrons by linear response in r²SCAN, without spin–orbit coupling, and then the Boltzmann equation, whose result our own script scales to the converged plasma energy", "program": "dft", "known_error": "In our tests it gave 0.35 to 1.6 times the measured resistivities of 37 compounds, and typically 0.85 times."}, "notes": ["The mesh of phonons stands for a supercell 12 Å wide. The electrons' smearing of 0.4 eV, with which the phonons were calculated, can hide a weak charge-density wave. For the sums over the Fermi surface, the phonons and their coupling were interpolated onto a much denser mesh.", "The resistivity that is given without an axis is the inverse of the conductivity's mean over directions, the mean free path is a mean too, and the plasma energy a root mean square.", "In our tests on 20 superconductors, λ in r²SCAN was typically 1.5 times the value inferred from experiment."], "caution": "Some of these results are doubtful; see the notes after them.", "values": {"resistivity_300K_microohm_cm": 17, "resistivity_by_axis_300K_microohm_cm": {"a": 12, "c": 59}, "resistivity_rise_300K_percent_per_K": 0.35, "resistivity_77K_microohm_cm": 3.4, "resistivity_of_8nm_wire_along_best_of_three_axes_300K_microohm_cm": 24, "current_weighted_mean_free_path_300K_nm": 8.6, "drude_lifetime_300K_fs": 7.9, "electronic_thermal_conductivity_by_wiedemann_franz_300K_W_per_m_K": 44, "plasma_energy_eV": 6.1, "plasma_energy_by_axis_eV": {"a": 7.1, "c": 3.2}, "root_mean_square_fermi_speed_1e6_m_per_s": 1.01, "states_of_both_spins_at_fermi_level_per_eV_per_atom": 0.27, "electron_phonon_coupling_lambda": 0.5, "transport_electron_phonon_coupling": 0.52, "phonon_energy_below_which_half_of_the_transport_coupling_lies_meV": 8.9, "phonon_energy_below_which_half_of_the_resistivity_at_77K_lies_meV": 8.0}, "structure": {"cell": {"a": 4.556, "c": 7.491}, "sites": [["La", "1a", 0, 0, 0], ["Zn", "1b", 0, 0, 0.5], ["Ga", "2h", 0.5, 0.5, 0.1631], ["Ga", "4i", 0, 0.5, 0.3271]], "relaxed_in": "r²SCAN", "starting_structure": "a calculated one from the Alexandria database"}, "ground_state": {"method": "r²SCAN", "program": "dft", "energy_above_hull_meV_per_atom": 0, "magnetic_order": "none"}, "notes_on_the_results": {"notes": ["The density of states is averaged over much less than 0.1 eV, and a mean over that range differs from it.", "In μΩ cm, the resistivity is 1207 times the transport coupling, λ_tr, over the square of the plasma energy in eV, times 0.98 for how fully 300 K excites the phonons, and times 1.00 for the rest: the current favours the states that scatter least, and the bands change within kT of the Fermi level. The rise with temperature and the value at 77 K are by Ziman's formula, which at 77 K lay 10 to 80% above the full Boltzmann equation in our tests.", "The wire is a square one along a, the best of three directions at right angles, whose walls scatter every electron diffusely. Wires in other directions may differ: in our two tests on cubic metals, they gave up to 7% more in NiAl, and about twice as much in ReO₃.", "The mean free path isn't scaled to the converged plasma energy, and its convergence with the mesh for the Fermi surface wasn't checked. With an eighth of the points on the mesh for the Fermi surface, the resistivity comes out 2% lower, and changes by up to 3% along single directions, and the wire's differs by 1%. The full mesh's density of states is within 3% of the converged one. The phonons' own mesh wasn't refined. At q = (0, 0, 0.5), q = (0.5, 0, 0.5) and q = (0.5, 0.5, 0.5) in the reciprocal axes of the cell that is given, where a distortion would double the primitive cell, the phonons are merely interpolated, so an instability there could be missed."]}, "run_times": {"this_property": ["r²SCAN single point, 2 runs (8 atoms): 6 s (75 k-points) and 15 s (576 k-points) on 4 vCPUs (Intel Xeon).", "r²SCAN relaxation (8 atoms, 256 k-points, 3 steps): 15 s on 4 vCPUs (Intel Xeon).", "r²SCAN DFPT electron–phonon coupling with its ground state, Boltzmann resistivity and Eliashberg equations (8 atoms, 216 k-points, 8-point q-mesh, 4,096-point fine k- and q-mesh): 36 min on 60 vCPUs (Intel Xeon).", "Together these used 36 vCPU-hours."]}}